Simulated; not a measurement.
{"material": "amorphous Si₉₃N₇ at 2.479 g/cm³", "family": "covalent amorphous films", "design": {"base": "Si", "second": "N", "second_percent": 7, "third": null, "third_percent": 0, "fourth": null, "fourth_percent": 0, "packing": 104}, "nominal_atomic_percent": {"N": 7.0, "Si": 93.0}, "method": "One cell of this glass, which learned potentials quenched from the melt and DFT then relaxed. One cell's values scatter about the glass's. Springs hindered gas molecules from forming while it was hot, and where there is Si they also hinder any O from bonding to C or H. The density is an input. So fast a quench leaves far more dangling bonds than a real film has, and the composition may really crystallise or unmix. VASP then calculated the cells in r²SCAN+rVV10 at one k-point, without spin. A cell counts as relaxed if no force is over 0.15 eV/Å. A learned potential proposes how the ions follow a strain or a field, and directions in which it slides are pinned. That can leave one cell's modulus a fifth too high. The moduli are Voigt's averages, an upper bound. Neighbours are counted within 0.4 Å of the sum of their covalent radii but not across four-membered rings, and their means are over the atoms other than hydrogen. The mean bond length averages each kind of bond's median, and leaves out bonds to hydrogen. The formation energy is from the elements' crystals and molecules, whose runs had their own cutoff and k-meshes, with no correction. The electrons' responses are plain r²SCAN's. The spectrum is of independent electrons on a finer mesh, with the empty bands raised by HSE06's shift. The index is at 633 nm, from ε∞ in a finite field, with that spectrum's dispersion. A defect's absorption can pull a cell's index below √ε∞.", "check_against_measurements": {"summary": "Against measurements on deposited films, at their measured densities, this method's mean error, and its root-mean-square error in a change, were: Young's modulus 15% high and 31% (9 cases, and 4 with no value); index 31% high and 76% (10 cases, and 7 with no value); dielectric constant κ 4% low and 23% (13 cases, and 1 with no value). Over amorphous materials of all sorts, they were 1% high and 2% for 50 bond lengths, and 1% high and 13% for 53 coordination numbers. The index did no better than predicting no change. No formation energy or thermal conductivity was compared.", "properties": {"Young's modulus": {"bar": "missed, with an error in a change of 31%, against a bar of 22% and 143% for predicting no change", "least_change_taken_as_resolved": "37%"}, "dielectric constant κ": {"bar": "missed, with an error in a change of 23%, against a bar of 15% and 40% for predicting no change", "least_change_taken_as_resolved": "27%"}, "mean bond length": {"bar": "missed, with an error in a change of 2.7% among films, against a bar of 2% and 22% for predicting no change", "least_change_taken_as_resolved": "4%"}, "mean coordination number": {"bar": "missed, with an error in a change of 13% (15% among films), against a bar of 10% and 69% for predicting no change", "least_change_taken_as_resolved": "17%"}}, "failed": {"refractive index": "an error in a change of 76%, against a bar of 3.5% and 18% for predicting no change"}}, "atoms_in_the_cell": {"N": 8, "Si": 95}, "density_g_per_cm3": 2.479, "youngs_modulus_gpa": 125.066, "mean_coordination": 3.961, "mean_bond_length_angstrom": 2.274, "formation_energy_ev_per_atom": 0.134, "pressure_gpa": 2.532, "bulk_modulus_gpa": 94.443, "shear_modulus_gpa": 48.881, "hse06_gap_between_levels_at_gamma_ev": 0.249, "failures": ["It gave no response to a field. Its gap in r²SCAN is under 0.25 eV, which is too narrow for a finite field."], "structure_from_the_learned_potential": {"cubic_cell_side_angstrom": 12.303, "positions_angstrom": {"N": [[0.575, 9.728, 7.563], [7.976, 8.363, 11.027], [4.103, 2.679, 0.179], [0.95, 8.681, 4.896], [2.397, 10.547, 5.529], [11.802, 11.038, 5.294], [3.711, 7.979, 5.101], [2.802, 9.556, 2.89]], "Si": [[0.976, 10.158, 10.811], [9.603, 2.868, 12.093], [6.829, 11.103, 10.154], [5.318, 6.497, 0.294], [12.079, 0.443, 5.068], [6.916, 2.065, 1.774], [5.239, 7.745, 4.284], [3.717, 10.977, 0.206], [0.905, 2.207, 10.924], [12.016, 5.84, 0.722], [7.605, 1.737, 11.903], [1.741, 3.705, 3.784], [0.153, 1.142, 7.298], [0.322, 12.258, 11.661], [10.872, 4.745, 2.43], [9.992, 8.016, 4.724], [1.921, 5.291, 0.559], [11.724, 3.897, 4.419], [5.747, 5.56, 9.19], [8.693, 5.45, 2.189], [5.926, 9.854, 3.556], [5.933, 7.737, 8.352], [10.627, 1.075, 8.829], [2.54, 7.043, 8.156], [11.101, 9.595, 10.272], [10.538, 11.848, 10.593], [3.171, 6.548, 5.958], [9.659, 8.323, 11.512], [0.203, 6.573, 8.145], [5.232, 10.847, 7.35], [11.571, 8.743, 8.185], [2.217, 3.37, 9.365], [10.305, 10.408, 4.657], [6.701, 7.666, 6.143], [5.198, 4.1, 3.5], [2.554, 8.97, 11.937], [1.816, 10.263, 8.679], [12.192, 7.541, 4.147], [5.519, 2.709, 11.3], [9.736, 5.028, 7.47], [10.885, 2.502, 1.807], [11.071, 2.932, 10.253], [5.43, 2.195, 8.932], [2.914, 3.017, 5.688], [8.302, 2.467, 4.851], [7.325, 9.2, 1.878], [11.921, 4.867, 6.551], [4.603, 2.358, 1.844], [0.335, 11.465, 1.597], [9.325, 9.138, 7.676], [2.554, 5.8, 2.722], [0.762, 10.064, 5.895], [8.61, 4.964, 12.219], [10.282, 8.773, 1.401], [0.967, 2.43, 1.987], [4.971, 9.771, 10.917], [8.786, 7.66, 2.773], [12.294, 7.799, 1.863], [8.769, 11.104, 6.28], [4.566, 4.63, 5.745], [8.657, 0.89, 7.558], [1.289, 0.538, 3.212], [2.117, 0.127, 8.014], [8.906, 7.11, 6.557], [3.408, 5.463, 9.584], [6.737, 0.712, 5.11], [8.351, 11.264, 1.584], [6.567, 8.43, 12.09], [10.475, 10.889, 2.344], [6.564, 0.247, 8.394], [6.438, 4.902, 11.335], [3.607, 0.594, 3.054], [8.261, 3.239, 7.005], [2.579, 9.135, 4.529], [1.31, 5.833, 4.72], [7.656, 9.004, 9.406], [8.398, 11.897, 11.648], [6.044, 3.953, 7.511], [6.77, 0.061, 2.877], [6.753, 10.07, 5.765], [3.41, 11.741, 6.271], [3.387, 1.333, 9.453], [4.755, 0.141, 11.062], [4.092, 10.696, 2.485], [4.363, 1.198, 5.135], [10.383, 6.16, 11.374], [4.037, 9.176, 8.745], [4.852, 6.172, 2.578], [1.581, 9.427, 1.661], [2.369, 3.047, 0.206], [3.219, 6.701, 11.589], [7.465, 3.81, 3.213], [1.17, 3.219, 7.287], [10.452, 1.861, 4.086], [11.046, 5.165, 9.417]]}}, "structure_relaxed_by_dft": {"cubic_cell_side_angstrom": 12.303, "positions_angstrom": {"N": [[0.582, 9.675, 7.551], [7.929, 8.439, 11.042], [4.101, 2.7, 0.178], [0.951, 8.666, 4.871], [2.403, 10.531, 5.511], [11.814, 11.03, 5.313], [3.725, 7.977, 5.092], [2.827, 9.524, 2.868]], "Si": [[0.984, 10.133, 10.813], [9.546, 2.861, 12.094], [6.786, 11.19, 10.184], [5.304, 6.524, 0.264], [12.081, 0.436, 5.081], [6.874, 1.967, 1.86], [5.254, 7.8, 4.257], [3.555, 11.047, 0.211], [0.841, 2.239, 10.935], [11.973, 5.816, 0.713], [7.544, 1.714, 11.972], [1.747, 3.702, 3.744], [0.171, 1.157, 7.3], [0.343, 12.255, 11.617], [10.848, 4.714, 2.416], [9.995, 8.013, 4.738], [1.883, 5.277, 0.565], [11.727, 3.913, 4.418], [5.754, 5.55, 9.167], [8.675, 5.456, 2.173], [5.95, 10.012, 3.564], [5.91, 7.735, 8.347], [10.621, 1.088, 8.788], [2.513, 7.004, 8.191], [11.094, 9.597, 10.274], [10.546, 11.858, 10.551], [3.179, 6.566, 5.985], [9.622, 8.367, 11.519], [0.193, 6.553, 8.186], [5.224, 10.849, 7.363], [11.564, 8.716, 8.195], [2.247, 3.259, 9.378], [10.323, 10.385, 4.66], [6.7, 7.672, 6.134], [5.17, 4.155, 3.476], [2.583, 8.916, 11.894], [1.806, 10.244, 8.668], [12.182, 7.513, 4.146], [5.521, 2.75, 11.29], [9.75, 5.032, 7.486], [10.863, 2.468, 1.775], [11.011, 2.943, 10.254], [5.467, 2.192, 8.894], [2.918, 3.005, 5.639], [8.349, 2.577, 4.838], [7.322, 9.218, 1.905], [11.939, 4.867, 6.572], [4.581, 2.367, 1.862], [0.397, 11.449, 1.567], [9.307, 9.123, 7.721], [2.526, 5.86, 2.722], [0.771, 10.04, 5.89], [8.608, 4.989, 12.212], [10.288, 8.752, 1.396], [0.952, 2.385, 1.964], [4.843, 9.767, 10.91], [8.79, 7.665, 2.777], [12.3, 7.776, 1.865], [8.801, 11.042, 6.305], [4.554, 4.644, 5.739], [8.652, 0.862, 7.479], [1.29, 0.52, 3.244], [2.116, 0.105, 7.987], [8.915, 7.107, 6.582], [3.412, 5.385, 9.585], [6.792, 0.845, 5.327], [8.441, 11.244, 1.589], [6.517, 8.501, 12.115], [10.553, 10.857, 2.346], [6.589, 0.262, 8.34], [6.448, 4.93, 11.322], [3.59, 0.603, 3.041], [8.287, 3.259, 7.027], [2.582, 9.121, 4.508], [1.31, 5.816, 4.737], [7.587, 9.062, 9.421], [8.422, 11.914, 11.65], [6.056, 3.955, 7.477], [7.047, 0.04, 3.127], [6.758, 10.05, 5.803], [3.417, 11.732, 6.244], [3.478, 1.253, 9.384], [4.776, 0.027, 11.076], [4.073, 10.704, 2.448], [4.393, 1.207, 5.114], [10.36, 6.212, 11.376], [4.021, 9.152, 8.719], [4.828, 6.235, 2.539], [1.611, 9.387, 1.62], [2.356, 3.056, 0.202], [3.198, 6.637, 11.567], [7.431, 3.823, 3.176], [1.222, 3.217, 7.273], [10.471, 1.847, 4.054], [11.012, 5.181, 9.447]]}}, "run_times": ["melt and quenches on learned NEPs in LAMMPS, and an anneal on PET-MAD-S 1.6, 6 runs (98 to 104 atoms): 4,219 to 4,647 s each on 4 vCPUs (AMD EPYC).", "r²SCAN+rVV10 relaxation in VASP, 6 runs (98 to 104 atoms): 282 to 1,615 s each on 16 vCPUs (AMD EPYC, Intel Xeon).", "r²SCAN response to a field in VASP (104 atoms): 1,263 s on 16 vCPUs (Intel Xeon).", "r²SCAN+rVV10 force constants in VASP (104 atoms): 1,137 s on 16 vCPUs (AMD EPYC).", "r²SCAN+rVV10 elastic constants in VASP, 6 runs (98 to 104 atoms): 795 to 2,096 s each on 16 vCPUs (AMD EPYC, Intel Xeon).", "HSE06 levels in VASP, 4 runs (98 to 104 atoms): 75 to 192 s each on 16 vCPUs (AMD EPYC).", "r²SCAN optical spectrum in VASP, 4 runs (98 to 104 atoms): 340 to 812 s each on 16 vCPUs (AMD EPYC).", "r²SCAN response to a field in VASP, with no result, 3 runs: 105 to 6,595 s each on 16 vCPUs (AMD EPYC)."]}